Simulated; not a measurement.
{"formula": "NiMnN2", "space_group": "I-42d", "property": "band gap", "method": {"name": "HSE06, without phonons or spin–orbit coupling", "program": "dft", "known_error": "In our tests HSE06 and r²SCAN disagreed on which magnets are half-metals, as on Co₂MnSi and Co₂FeSi, and we have no test of one spin's gap against measurement."}, "notes": ["HSE06 exaggerates a metal's splitting of the spins, and can make a half-metal of one that really has no such gap, or no moments.", "The calculation keeps the crystal's symmetry, so it could miss a gap that needs orbitals or charges to order, or atoms to pair.", "The remaining notes are on the crystal's structure and ground state.", "r²SCAN can give a metal moments that are too large, or that the real one lacks, and can choose the wrong order."], "caution": "Some of these results are doubtful; see the notes after them.", "structure": {"cell": {"a": 4.342, "c": 8.691}, "sites": [["Ni", "4a", 0, 0, 0], ["Mn", "4b", 0, 0, 0.5], ["N", "8d", 0.2656, 0.25, 0.125]], "relaxed_in": "r²SCAN", "starting_structure": "a calculated one from the Alexandria database"}, "values": {"band_gap_eV": 0.0, "gap_of_one_spin_eV": 2.21}, "ground_state": {"method": "r²SCAN", "program": "dft", "energy_above_hull_meV_per_atom": 139, "band_gap_eV": 0.0, "magnetic_order": "ferrimagnetic"}, "notes_on_the_results": {"notes": ["It is a half-metal in HSE06: the minority spin has a gap of 2.21 eV, with the Fermi level about 1.4 eV above the gap's lower edge.", "HSE06's state is the lower of two that were found with the d or f orbitals filled differently, by 4 meV per atom.", "In r²SCAN it isn't a half-metal."]}, "run_times": {"this_property": ["HSE06 single point with band energies, 2 runs (8 atoms, 6×6×6 k-mesh, bands at 8 k-points, spin-polarised): 61 to 69 s each on 16 vCPUs.", "PBEsol+U single point (8 atoms, 32 k-points, spin-polarised): 13 s on 4 vCPUs (Intel Xeon).", "PBEsol+U search for the lowest filling of the orbitals (8 atoms, 32 k-points, spin-polarised, light settings): 2.3 min on 4 vCPUs (Intel Xeon).", "PBEsol+U single point, 4 runs (8 atoms, 32 k-points, spin-polarised): 9 to 14 s each on 4 vCPUs (Intel Xeon), summing to 47 s.", "Together these used 48 vCPU-minutes."]}}